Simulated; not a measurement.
{"formula": "Au3Al", "space_group": "Pmmn", "property": "electric field gradients and quadrupole couplings", "method": {"name": "r²SCAN", "program": "dft", "known_error": "These runs use's own PAW data, which differ from the ground state's."}, "notes": ["The gradients are for atoms at rest. Vzz is the tensor's principal value of largest size. A coupling is the size of eQVzz/h, for the isotope's tabulated quadrupole moment Q (Stone, IAEA, INDC(NDS)-0833, 2021). A site's number counts its element's sites in the structure's order.", "Spin–orbit coupling is left out, which can move the gradients at and beside Au. In our tests it moved some heavy elements' by next to nothing, and Bi's in Bi₂Se₃ by over half."], "caution": "Some of these results are doubtful; see the notes after them.", "structure": {"origin_choice": 2, "cell": {"a": 4.518, "b": 5.758, "c": 5.16}, "sites": [["Au", "2a", 0.25, 0.25, 0.1315], ["Au", "4e", 0.25, 0.0011, 0.6639], ["Al", "2b", 0.25, 0.75, 0.1904]], "relaxed_in": "r²SCAN", "starting_structure": "a calculated one from the Alexandria database"}, "values": {"sites": {"Au1": {"Vzz_1e21_V_per_m2": -8.25, "asymmetry": 0.71, "Vzz_axis": "along c", "isotope": "197Au", "quadrupole_coupling_size_MHz": 109, "highest_NQR_line_MHz": 59.0}, "Au2": {"Vzz_1e21_V_per_m2": 4.38, "asymmetry": 0.64, "Vzz_axis": "along its bonds to Al and Au", "isotope": "197Au", "quadrupole_coupling_size_MHz": 57.9, "highest_NQR_line_MHz": 30.9}, "Al": {"Vzz_1e21_V_per_m2": -1.31, "asymmetry": 0.63, "isotope": "27Al", "quadrupole_coupling_size_MHz": 4.63, "highest_NQR_line_MHz": 1.3}}}, "ground_state": {"method": "r²SCAN", "program": "dft", "energy_above_hull_meV_per_atom": 42, "magnetic_order": "none"}, "notes_on_the_results": {"notes": ["At Au1, a coarser mesh of k-points changes the gradient by 5%.", "At Au2, a coarser mesh of k-points changes the gradient by 7%.", "By Löwdin's projections in the DFT code, Au1's d orbitals hold 9.69 electrons, and dxy + dx²−y² − (dxz + dyz)/2 − dz² is −0.02, with z along the axis of Vzz; Au2's d orbitals hold 9.69 electrons, and dxy + dx²−y² − (dxz + dyz)/2 − dz² is −0.04, with z along the axis of Vzz. These counts move charge from anions to cations, so they compare only between sites with like neighbours, and to about 0.03 electron. A positive imbalance makes Vzz more positive, but uneven p orbitals, which aren't counted, often outweigh it.", "The gradient at Au1 and Au2 is less sure than the known error says. Those of linear gold(I) were 11 to 38% too small, and those of square-planar gold(III) up to 1.9 mm/s off, most of all where the measured one is near zero.", "At Al, a coarser mesh of k-points may change the gradient by up to a quarter, or by 0.04 × 10²¹ V/m² where it is small.", "The remaining notes are on the crystal's structure and ground state.", "Another structure of this formula, one built by analogy with a form of Ag₃Al, in space group R3, lies 13 meV per atom below the crystal."]}, "run_times": {"this_property": ["r²SCAN single point with electric field gradients (8 atoms, 2,860 k-points): 46 s on 4 vCPUs (Intel Xeon).", "r²SCAN single point with electric field gradients on a coarser k-mesh as a check (8 atoms, 1,440 k-points): 96 s on 4 vCPUs (Intel Xeon).", "r²SCAN single point (8 atoms, 672 k-points): 53 s on 4 vCPUs (Intel Xeon).", "Together these used 13 vCPU-minutes."]}}